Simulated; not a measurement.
{"formula": "Sr2LaCu9", "space_group": "R-3m", "property": "plasma frequency and Fermi velocity", "method": {"name": "r²SCAN", "program": "The DFT code and BoltzTraP2 26.3.1", "known_error": "In our tests on 28 metals, its plasma frequencies missed the measured ones by 13% in the median and were mostly too high, most of all in the magnets Fe and FeSn, at 1.7 and 2.6 times the measured."}, "notes": ["BoltzTraP2 interpolated the bands from 2128 irreducible k-points. The sums over the Fermi surface are at 300 K, without spin–orbit coupling. The plasma frequency is Drude's, unscreened. All electrons are taken to have one mean free path λ, which isn't calculated. Correlations that make electrons heavier are left out."], "structure": {"cell": {"a": 5.296, "c": 25.542}, "sites": [["Sr", "6c", 0, 0, 0.1431], ["La", "3a", 0, 0, 0], ["Cu", "3b", 0, 0, 0.5], ["Cu", "6c", 0, 0, 0.3302], ["Cu", "18h", 0.1607, 0.8393, 0.4114]], "relaxed_in": "r²SCAN", "starting_structure": "a calculated one from the Alexandria database"}, "values": {"plasma_frequency_eV": 3.36, "rms_fermi_velocity_1e5_m_per_s": 3.68, "resistivity_times_mean_free_path_1e-16_ohm_m2": 18.0, "lowest_plasma_frequency_eV": 3.21, "highest_plasma_frequency_eV": 3.64, "resistivity_times_mean_free_path_along_best_axis_1e-16_ohm_m2": 17.0, "resistivity_times_mean_free_path_along_worst_axis_1e-16_ohm_m2": 18.6}, "ground_state": {"method": "r²SCAN", "program": "dft", "energy_above_hull_meV_per_atom": 79, "magnetic_order": "none"}, "notes_on_the_results": {"notes": ["The plasma frequency is 3.21 eV in the ab plane and 3.64 along c, with a root mean square of 3.36. On their own k-mesh, these sums have 0.55 states per eV and atom at the Fermi level.", "The resistivity times λ is 18.6 × 10⁻¹⁶ Ω m² in the ab plane and 17.0 along c, with a harmonic mean of 18.0."]}, "run_times": {"this_property": ["r²SCAN single point with band energies (12 atoms, 256 k-points, bands at 48 k-points): 20 s on 4 vCPUs (AMD EPYC).", "r²SCAN single point with band energies, 11 runs (12 atoms, 256 k-points): from 22 s (bands at 132 k-points) to 54 s (bands at 709 k-points) on 16 vCPUs (Intel Xeon), summing to 7.0 min.", "BoltzTraP2, band interpolation and Boltzmann transport, 5 runs (12 atoms, 7 bands): from 3 s (48 irreducible k-points) to 36 s (2,128 irreducible k-points) on 4 vCPUs (AMD EPYC), summing to 56 s.", "Together these used 1.9 vCPU-hours."]}}